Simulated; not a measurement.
{"formula": "CuZnAl", "space_group": "P2_1/m", "property": "plasma frequency and Fermi velocity", "method": {"name": "r²SCAN", "program": "The DFT code and BoltzTraP2 26.3.1", "known_error": "In our tests on 28 metals, its plasma frequencies missed the measured ones by 13% in the median and were mostly too high, most of all in the magnets Fe and FeSn, at 1.7 and 2.6 times the measured."}, "notes": ["BoltzTraP2 interpolated the bands from 15580 irreducible k-points. The sums over the Fermi surface are at 300 K, without spin–orbit coupling. The plasma frequency is Drude's, unscreened. All electrons are taken to have one mean free path λ, which isn't calculated. Correlations that make electrons heavier are left out."], "structure": {"cell": {"a": 4.525, "b": 4.522, "c": 4.526, "beta": 119.68}, "sites": [["Cu", "2e", 0.0144, 0.25, 0.3356], ["Zn", "2e", 0.3414, 0.25, 0.994], ["Al", "2e", 0.6872, 0.25, 0.6698]], "relaxed_in": "r²SCAN", "starting_structure": "a calculated one from the Alexandria database"}, "values": {"plasma_frequency_eV": 4.83, "rms_fermi_velocity_1e5_m_per_s": 9.32, "resistivity_times_mean_free_path_1e-16_ohm_m2": 21.5, "lowest_plasma_frequency_eV": 3.37, "highest_plasma_frequency_eV": 5.8, "resistivity_times_mean_free_path_along_best_axis_1e-16_ohm_m2": 15.7, "resistivity_times_mean_free_path_along_worst_axis_1e-16_ohm_m2": 34.9}, "ground_state": {"method": "r²SCAN", "program": "dft", "energy_above_hull_meV_per_atom": 68, "magnetic_order": "none"}, "notes_on_the_results": {"notes": ["The plasma frequency is 5.80 eV along b, 4.99 at 4° from the normal to the ab plane and 3.37 at 4° from a, with a root mean square of 4.83. On their own k-mesh, these sums have 0.14 states per eV and atom at the Fermi level.", "The resistivity times λ is 15.7 × 10⁻¹⁶ Ω m² along b, 21.1 at 10° from the normal to the ab plane and 34.9 at 10° from a, with a harmonic mean of 21.5."]}, "run_times": {"this_property": ["r²SCAN single point with band energies (6 atoms, 630 k-points, bands at 260 k-points): 8 s on 4 vCPUs (AMD EPYC).", "r²SCAN single point with band energies, 17 runs (6 atoms, 630 k-points): from 6 s (bands at 320 k-points) to 17 s (bands at 1,767 k-points) on 16 vCPUs (AMD EPYC), summing to 3.2 min.", "BoltzTraP2, band interpolation and Boltzmann transport, 3 runs (6 atoms, 7 bands): from 11 s (672 irreducible k-points) to 23 s (1,816 irreducible k-points) on 4 vCPUs (AMD EPYC), summing to 47 s.", "BoltzTraP2, band interpolation and Boltzmann transport, 2 runs (6 atoms, 7 bands): 2.2 min (5,302 irreducible k-points) and 8.0 min (15,580 irreducible k-points) on 32 vCPUs (AMD EPYC).", "Together these used 6.3 vCPU-hours."]}}